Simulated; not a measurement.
{"title": "Cl₂ breaking the Si–Si back bond of (*Si)₂(*SiH)SiCl, on Si(100)-(2×1), with one H on each dimer atom", "sort": "cleavage of a back bond", "process": "chemical etching, by neutral molecules or atoms in a vacuum, with no ions, light or solvent", "equation": "(*Si)₂(*SiH)SiCl + Cl₂(g) → (*Si)(*SiH)SiCl₂ + *SiCl", "notation": "A star marks an atom that is bound to the rest of the solid, a dot a dangling bond, and (g) one molecule or atom in the gas.", "surface": "Si(100)-(2×1), with one H on each dimer atom. On the reacting Si atom, Cl took the place of H.", "molecules": ["Cl₂, chlorine"], "series": [{"series": "A molecule breaks one of a surface atom's bonds (the proton's relay: none; the surface: Si(100)-(2×1), with one H on each dimer atom; the site: 1; the bond: to *Si (a back bond); the atom's end groups: Cl; the atom's bonds to the solid: 3)", "what_changes": "the etchant", "here": "Cl₂"}, {"series": "A molecule breaks one of a surface atom's bonds (the etchant: Cl₂; the proton's relay: none; the surface: Si(100)-(2×1), with one H on each dimer atom; the site: 1; the atom's end groups: Cl; the atom's bonds to the solid: 3; the kind of bond: one to the solid)", "what_changes": "the bond", "here": "to *Si (a back bond)"}, {"series": "A molecule breaks one of a surface atom's bonds (the etchant: Cl₂; the proton's relay: none; the surface: Si(100)-(2×1), with one H on each dimer atom; the site: 1; the bond: to *Si (a back bond); the atom's bonds to the solid: 3)", "what_changes": "the atom's end groups", "here": "Cl"}, {"series": "A molecule breaks one of a surface atom's bonds (the etchant: Cl₂; the proton's relay: none; the atom's end groups: Cl; the atom's bonds to the solid: 3; the kind of bond: one to the solid)", "what_changes": "the surface and its site, and where an atom has unlike bonds the one that breaks", "here": "Si(100)-(2×1), with one H on each dimer atom; site 1; (*Si)₂(*SiH)SiCl; bond to *Si (a back bond)"}, {"series": "A molecule breaks one of a surface atom's bonds (the etchant: Cl₂; the proton's relay: none; the surface: Si(100)-(2×1), with one H on each dimer atom; the site: 1; the atom's end groups at first: Cl; the kind of bond: one to the solid; the earlier steps' gas: HCl)", "what_changes": "the number of earlier steps on that atom, and where an atom has unlike bonds the one that breaks", "here": "0, (*Si)₂(*SiH)SiCl, bond to *Si (a back bond)"}, {"series": "A molecule breaks one of a surface atom's bonds (the etchant: X₂; the proton's relay: none; the surface: Si(100)-(2×1), with one H on each dimer atom; the site: 1; the bond: to *Si (a back bond); the atom's end groups: X; the atom's bonds to the solid: 3)", "what_changes": "the halogen X", "here": "Cl"}], "method": {"slab": "The slab was cut from the bulk crystal, with 7 atomic layers and an H-capped back. The lowest 2 layers and their H are held. For this record DFT relaxed all but the 32 held atoms of the slab's 80 (Si₅₆H₂₃Cl), in a periodic cell of 10.87 by 10.87 Å at 90° (1.18 nm²) that is 25 Å high.", "dft": "Plane-wave PAW DFT, with a cutoff of 510 eV (around which the plane waves fade out), a 2×2 mesh of k-points shifted from Γ by 0.5 and 0.5 of a step, Gaussian smearing of 0.01 eV and a dipole correction. Each gas is one molecule in a box, at the same cutoff. Structures were converged on r²SCAN+rVV10's own forces, to 0.03 eV/Å unless a doubt says otherwise, by our optimiser, in which a learned potential only chooses the next point. Each energy is then a single point with a search for lower electronic states, magnetic ones included. The values in HSE06-D3(BJ), rev-vdW-DF2, RPBE and ωB97M-V are such single points on r²SCAN+rVV10's structures, and not those methods' own minima or saddles. RPBE has no dispersion term, so can put a state that dispersion binds, as it does a large adsorbed molecule, far too high.", "search": "Paths were searched with the potential PET-MAD (PET-MAD-S 1.6, learned from r²SCAN without spin), with D3(BJ) added. From 2 choices of reacting atoms it relaxed 80 poses with the bonds half made, tried to climb from 10 of them to saddles, and drove the bonds from 26 other starts, and found 0 paths. A path, or another reaction altogether, may exist. Beside those counts, a second search from 27 new starts, with another learned potential, offered DFT no further path. Paths that begin after some other reaction were refused. That was so for 4 of the first search's tries, so another reaction may come first. Products with no other broken bond were also sought from every side of the bond. A further try sought open lines along which to lead the etchant to the bond, but none looked promising in PET-MAD, so DFT followed none.", "zero_point_terms": "They are harmonic, from the vibrations of 12 atoms at and around the reacting bonds, with all the others held.", "warnings": "The optimiser's points go through the program's interface for dynamics, which can warn of a trajectory's energy whenever the search jumps to an unrelated structure. A real change of electronic state at a given structure shows against its single point, and is then listed as a doubt."}, "known_errors": ["Where 17 saddles from the same search were set against experiments, mostly for small molecules on silicon and metals, r²SCAN+rVV10's energy from the gas was off by 0.38 eV on average (70% of their mean size), and too low in 16. Against seven measured activation energies of eliminations from silanes, halodisilanes and germanes in the gas, r²SCAN+rVV10 with zero-point terms was off by 0.18 eV on average (8%), and missed our mark on the changes between like reactions (0.28 eV off, or about 100% of their mean size). On those molecules ωB97M-V (7%) and CCSD(T) (5%) met our marks. The highest step of one atom's removal didn't predict the measured activation energies of eight whole etches of Si and SiO₂, and missed our mark. Three of those, all by halogens or their atoms, had a stage for which no path to a stable product was found, and the other five were off by 0.8 eV on average (about 80%).", "In a random 44 steps with a whole barrier, a harder search from another seed moved that by a mean 0.04 eV (3%), and lowered no highest saddle by over 0.05 eV, but in two it found only a barrier 0.3 or 0.5 eV (5 or 48%) higher. Of eight with a partial or stray path, it lowered one by 1.05 eV (75% of those barriers' mean). Of 11 with no barrier, it gave a saddle in one. ", "Energies are electronic ones, extrapolated to no smearing, with no zero-point, thermal or entropy terms and no spin–orbit coupling. They hold for this slab and coverage, and the slab's size wasn't varied for this case."], "doubts": ["In this step both of the molecule's halves form new bonds. A step in which one atom is taken and the rest escapes as a radical wasn't searched, and may be easier.", "This is the flat monohydride, whereas a wafer that was last cleaned in HF is rougher and richer in H."], "reacting_bonds": {"mechanism_searched": "The reacting Si atom gains Cl, and the Si atom from which it parts gains Cl.", "where_the_product's_search_began": "directly", "bonds_to_form": ["Si49–Cl81", "Si41–Cl82"], "bonds_to_break": ["Cl81–Cl82", "Si49–Si41"]}, "outcome": "No path for this step was found, so the barrier is unknown. The search ended thus: “The search with the potential found no path.” The product is the lowest that a separate search with the potential found, relaxed by DFT.", "values": [{"quantity": "barrier", "definition": "No path was found.", "eV": null}, {"quantity": "reaction energy", "definition": "The energy of the surface after the step less that of the reactants apart. It's negative where the step releases energy.", "eV": {"r²SCAN+rVV10": -1.91, "HSE06-D3(BJ)": -1.83, "rev-vdW-DF2": -1.78, "RPBE": -0.83, "ωB97M-V": -2.03}, "agreement": "The slab's 4 methods with dispersion agree on the sign, and span 0.25 eV, or 13% of r²SCAN+rVV10's value. RPBE, without dispersion, has the same sign as r²SCAN+rVV10.", "zero_point_term_to_add_eV": {"r²SCAN+rVV10": 0.03}}], "states": {"about": "All of these are r²SCAN+rVV10's, unless a key names another method. An atom's number is its place in the cell, and a bonded neighbour is any atom within about 1.3 times the sum of the covalent radii, which at a saddle can be a mere contact. Energies count from the surface before the step, with any arriving gas far away. Stiff vibrations are the harmonic ones above 1300 cm⁻¹, of the atoms around the reacting bonds alone. Bader's charges are left out where their basins were doubtful, and on a slab with covalent bonds between like atoms, where their signs can mislead. Löwdin's are on another scale, and are too positive by the electrons that their orbitals miss, as their mean shows. A slab's gap and edges are those of the whole thin slab at its k-points, surface states and underside included, so they aren't the material's own. Those points omit Γ, so they can overstate even the slab's gap, and serve only to compare states. Where a molecule has no bound empty level, its LUMO is a state of its box. The dipole is the whole cell's, and is positive where its positive end is on top.", "in_order": [{"state": "the surface before the step", "is": "a minimum", "lengths_Å": {"Si49–Si41": 2.35}, "stiff_vibrations_per_cm": [2164, 2168], "bonded_neighbours_Å": {"Si41": "Si37 2.35, Si49 2.35, Si50 2.36, Si34 2.38", "Si49": "Cl80 2.08, Si48 2.35, Si41 2.35, Si52 2.41"}, "loewdin_charges_e": {"Si41": 0.0, "Si49": 0.37, "mean of all atoms": 0.04}, "gap_eV": {"r²SCAN+rVV10": 1.67, "HSE06-D3(BJ)": 2.1}, "band_edges_from_the_vacuum_eV": {"r²SCAN+rVV10": {"highest_filled": -5.45, "lowest_empty": -3.78}, "HSE06-D3(BJ)": {"highest_filled": -5.71, "lowest_empty": -3.61}}, "dipole_e_Å": -0.1}, {"state": "the arriving gas", "is": "a molecule of Cl₂", "lengths_Å": {"Cl81–Cl82": 1.99}, "bonded_neighbours_Å": {"Cl81": "Cl82 1.99", "Cl82": "Cl81 1.99"}, "loewdin_charges_e": {"Cl81": 0.05, "Cl82": 0.05, "mean of all atoms": 0.05}, "homo_lumo_gap_eV": {"r²SCAN+rVV10": 3.47, "HSE06-D3(BJ)": 4.75}}, {"state": "the surface after the step", "is": "a minimum", "energy_eV": -1.91, "lengths_Å": {"Si49–Cl81": 2.1, "Si41–Cl82": 2.15, "Cl81–Cl82": 3.08, "Si49–Si41": 3.85}, "stiff_vibrations_per_cm": [2162, 2186], "bonded_neighbours_Å": {"Si41": "Cl82 2.15, Si34 2.33, Si50 2.35, Si37 2.41", "Si49": "Cl80 2.08, Cl81 2.10, Si52 2.34, Si48 2.55", "Cl81": "Si49 2.10", "Cl82": "Si41 2.15"}, "loewdin_charges_e": {"Si41": 0.31, "Si49": 0.63, "Cl81": -0.22, "Cl82": -0.22, "mean of all atoms": 0.04}, "gap_eV": {"r²SCAN+rVV10": 1.77, "HSE06-D3(BJ)": 2.22}, "band_edges_from_the_vacuum_eV": {"r²SCAN+rVV10": {"highest_filled": -5.63, "lowest_empty": -3.85}, "HSE06-D3(BJ)": {"highest_filled": -5.9, "lowest_empty": -3.68}}, "dipole_e_Å": -0.2}]}, "structures": {"about": "Positions in Å of the reacting groups and the atoms that hold them, with the vacuum along +z. The minima and saddles are r²SCAN+rVV10's. The slab is periodic in its plane, so two bonded atoms may be printed a cell apart.", "the surface before the step": "Si34 2.71 8.16 12.48; Si37 5.44 5.43 12.23; Si41 4.16 6.73 13.71; Si48 1.42 4.00 13.72; Si49 3.23 4.93 14.91; Si50 5.94 7.64 14.95; Si52 4.93 3.22 14.94; Cl80 2.68 5.47 16.84", "the surface after the step": "Si34 2.73 8.30 12.29; Si37 5.28 5.40 12.38; Si41 4.11 7.05 13.69; Si48 1.60 3.90 14.00; Si49 3.39 3.91 15.81; Si50 5.98 7.73 14.95; Si52 5.23 2.72 14.99; Cl80 2.60 2.83 17.39; Cl81 4.39 5.39 16.91; Cl82 2.44 6.84 15.03"}, "run_times": ["r²SCAN+rVV10 relaxation, with the learned potential PET-MAD choosing the steps, 9 runs (80 to 82 atoms): 30 to 155 s each on 16 vCPUs (AMD EPYC, Intel Xeon, Intel Xeon 6975P-C).", "r²SCAN+rVV10 single point, with a search for lower electronic states, 16 runs (80 to 82 atoms): 44 to 207 s each on 16 vCPUs (AMD EPYC, Intel Xeon, Intel Xeon 6975P-C).", "search for the step's paths with the learned potential PET-MAD and D3(BJ), 2 runs (82 atoms): 1,611 to 3,848 s each on 16 vCPUs (AMD EPYC, Intel Xeon).", "starts for a second search with the learned potential PET-MAD and D3(BJ), 2 runs (82 atoms): 201 to 238 s each on 8 vCPUs (AMD EPYC).", "searches for saddles and their ends with a learned potential, and not DFT, 2 runs (82 atoms): 107 to 211 s each on one shared H100.", "search for the lowest product with the learned potential PET-MAD and D3(BJ), 2 runs (82 atoms): 135 to 211 s each on 16 vCPUs (Intel Xeon).", "r²SCAN+rVV10 relaxation of a molecule in the DFT code, with the learned potential PET-MAD choosing the steps (2 atoms): 10 s on 8 vCPUs (AMD EPYC).", "r²SCAN+rVV10 single point of a molecule in the DFT code, with a search for lower electronic states (2 atoms): 13 s on 8 vCPUs (AMD EPYC).", "rev-vdW-DF2 single point of a molecule in the DFT code, with a search for lower electronic states (2 atoms): 9 s on 8 vCPUs (AMD EPYC).", "RPBE single point of a molecule in the DFT code, with a search for lower electronic states (2 atoms): 5 s on 8 vCPUs (AMD EPYC).", "HSE06-D3(BJ) single point of a molecule in the DFT code, with a search for lower electronic states (2 atoms): 9 s on 8 vCPUs (AMD EPYC).", "ωB97M-V single point of a molecule in the DFT code, with a search for lower electronic states (2 atoms): 19 s on 8 vCPUs (AMD EPYC).", "rev-vdW-DF2 single point, with a search for lower electronic states, 4 runs (80 to 82 atoms): 42 to 108 s each on 16 vCPUs (AMD EPYC, AMD EPYC 9755, Intel Xeon, Intel Xeon 6975P-C).", "RPBE single point, with a search for lower electronic states, 4 runs (80 to 82 atoms): 28 to 47 s each on 16 vCPUs (AMD EPYC, AMD EPYC 9755, Intel Xeon 6975P-C).", "HSE06-D3(BJ) single point, with a search for lower electronic states (80 atoms): 13 s on one H200.", "ωB97M-V single point, with a search for lower electronic states (80 atoms): 28 s on one H200.", "HSE06-D3(BJ) single point, with a search for lower electronic states (82 atoms): 490 s on 16 vCPUs (Intel Xeon).", "ωB97M-V single point, with a search for lower electronic states (82 atoms): 1,187 s on 16 vCPUs (Intel Xeon).", "r²SCAN+rVV10 force constants by finite differences in the DFT code, 11 runs (80 to 82 atoms): 203 to 881 s each on 16 vCPUs (AMD EPYC, AMD EPYC 9755, Intel Xeon).", "r²SCAN+rVV10 force constants by finite differences in the DFT code (2 atoms): 23 s on 8 vCPUs (AMD EPYC).", "r²SCAN+rVV10 search for saddles and their ends in the DFT code, with the learned potential PET-MAD choosing the steps, 3 runs (82 atoms): 2,358 to 24,763 s each on 16 vCPUs (AMD EPYC, Intel Xeon).", "rev-vdW-DF2 single points on 3 structures in the DFT code, with a search for lower electronic states, 2 runs (82 atoms): 130 to 361 s each on 16 vCPUs (AMD EPYC, AMD EPYC 9755).", "RPBE single points on 3 structures in the DFT code, with a search for lower electronic states, 2 runs (82 atoms): 130 to 244 s each on 16 vCPUs (AMD EPYC 9755, Intel Xeon 6975P-C).", "HSE06-D3(BJ) single points on 3 structures in the DFT code, with a search for lower electronic states, 2 runs (82 atoms): 42 to 54 s each on one H100.", "HSE06-D3(BJ) single point, with a search for lower electronic states, 2 runs (82 atoms): 15 to 17 s each on one H100.", "ωB97M-V single point, with a search for lower electronic states, 2 runs (82 atoms): 32 to 34 s each on one H100.", "single points of a molecule or a capped cluster in HSE06-D3(BJ), ωB97M-V, r²SCAN+rVV10, in a triple-zeta basis, in the DFT code, 4 runs (2 to 30 atoms): 3 to 453 s each on 8 vCPUs (AMD EPYC, Intel Xeon).", "CCSD(T) of a molecule or a capped cluster in a triple-zeta basis, with MP2 in a quadruple-zeta one, in the DFT code, 3 runs (28 to 30 atoms): 256 to 2,054 s each on 32 vCPUs (AMD EPYC, AMD EPYC 9755, Intel Xeon).", "CCSD(T) of a molecule or a capped cluster in a triple-zeta basis, with MP2 in a quadruple-zeta one, in the DFT code (2 atoms): 4 s on 8 vCPUs (AMD EPYC).", "search for open lines to the bond with the learned potential PET-MAD and D3(BJ) (82 atoms): 344 s on 16 vCPUs (Intel Xeon).", "search for an intact product with the learned potential PET-MAD and D3(BJ) (82 atoms): 422 s on 16 vCPUs (AMD EPYC).", "r²SCAN+rVV10 search for a direct attack in the DFT code, with the learned potential PET-MAD choosing the steps (82 atoms): 208 s on 16 vCPUs (AMD EPYC)."]}